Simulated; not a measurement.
{"formula": "C2H6CoO6", "space_group": "P2_1/c", "property": "magnetic ordering temperature, exchange couplings and magnons", "method": {"name": "r²SCAN+U+rVV10 (U = 2.3 eV on Co) fit to collinear orders' energies, with a classical Monte Carlo", "program": "The DFT code and UppASD 6.0.2", "known_error": "On oxides and fluorides with a U it was mostly too low, and came within a quarter of the measured ordering temperature for 7 of 9 in our first test but only 1 of 11 in a second, where it gave 0.1 to 2 times the measured one, and it was far too high for a ferromagnetic iodide."}, "notes": ["These values belong to the calculated collinear order, which may well not be the real one, and another order would have others.", "The couplings are from the energies of collinear orders, with the relaxed crystal held. 14 runs were made, in cells of up to 120 atoms. The k-meshes have 8 to 16 points.", "The magnons are from linear spin-wave theory without anisotropy.", "The Curie–Weiss temperature is much rougher than an ordering temperature, and can have the wrong sign where couplings compete.", "A coupling's neighbours are the number of such pairs that an atom of its first site has, on average.", "With the same couplings, quantum spins S would have mean-field and Curie–Weiss temperatures (S + 1)/S times as large as these classical ones.", "With a U the couplings and magnons may still be too strong. Classical spins order too low, which can hide that in the temperature.", "An element's sites are numbered as they come in the structure.", "The remaining notes are on the crystal's structure and ground state.", "In our tests on oxides, the gap in r²SCAN with a U missed measured ones by 0.5 eV on average, and was about as often too wide as too narrow.", "r²SCAN+U+rVV10 can choose the wrong magnetic order, or give one to a crystal that really has none."], "caution": "Some of these results are doubtful; see the notes after them.", "values": {"neel_temperature_K": 8.3, "mean_field_temperature_K": 17, "curie_weiss_temperature_K": -8.3, "model_keeps_the_order": true, "magnon_bandwidth_meV": 3.1, "fastest_magnon_speed_km_per_s": 0.38, "slowest_magnon_speed_km_per_s": 0.11, "mean_spins_with_what_they_induce_μB": {"Co1": 3.0, "Co2": 3.0}, "chief_couplings": [{"pair": "Co1–Co2", "distance_Å": 5.56, "neighbours": 2, "spins": "parallel", "J_meV": 0.07}, {"pair": "Co1–Co2", "distance_Å": 5.56, "neighbours": 2, "spins": "parallel", "J_meV": 0.01}, {"pair": "Co1–Co2", "distance_Å": 6.68, "neighbours": 2, "spins": "opposed", "J_meV": -0.03}, {"pair": "Co1–Co1", "distance_Å": 5.78, "neighbours": 4, "spins": "opposed", "J_meV": -0.01}, {"pair": "Co2–Co2", "distance_Å": 5.78, "neighbours": 4, "spins": "opposed", "J_meV": -1.11}]}, "structure": {"cell": {"a": 8.612, "b": 7.022, "c": 9.19, "beta": 97.24}, "sites": [["Co", "2a", 0, 0, 0], ["Co", "2d", 0.5, 0, 0.5], ["H", "4e", 0.036, 0.1563, 0.2759], ["H", "4e", 0.1699, 0.0347, 0.616], ["H", "4e", 0.2029, 0.0956, 0.2351], ["H", "4e", 0.2628, 0.6134, 0.446], ["H", "4e", 0.2886, 0.1054, 0.9802], ["H", "4e", 0.4139, 0.7345, 0.7402], ["C", "4e", 0.1722, 0.6078, 0.0664], ["C", "4e", 0.472, 0.2066, 0.2149], ["O", "4e", 0.0608, 0.7187, 0.0821], ["O", "4e", 0.0941, 0.1195, 0.1944], ["O", "4e", 0.2201, 0.0146, 0.9216], ["O", "4e", 0.2868, 0.6504, 0.9991], ["O", "4e", 0.4056, 0.0922, 0.2919], ["O", "4e", 0.4141, 0.2415, 0.5882]], "relaxed_in": "r²SCAN+U+rVV10 (U = 2.3 eV on Co)", "starting_structure": "a measured one from the Crystallography Open Database"}, "ground_state": {"method": "r²SCAN+U+rVV10", "program": "dft", "energy_above_hull_meV_per_atom": 82, "magnetic_order": "antiferromagnetic"}, "notes_on_the_results": {"notes": ["They are fitted to E = −Σ J e·e over pairs of unit vectors, so a positive J favours parallel spins. There are 7 couplings, out to 7.0 Å, which take in those of longer bonds. Of the couplings, 2 are too small to tell from none, and taken as none. The fit has no separate term for one bond within that reach, at 7.02 Å, so its coupling is either missing or taken in by others. The fit misses the energies by 0.00 meV per spin, where those energies span 2.4 meV per spin.", "All of one atom's couplings add up to: Co1 +0.28, Co2 +4.67 meV. In such a sum each counts as positive where it favours this order. In the model, parallel spins lie 2.3 meV per spin above this order, with the structure held.", "In the model this order is stable against every small turn, so no spiral, canting or other order lies lower.", "Near its ordering temperature its more weakly coupled spins have lost most of their order, which loosens the ties among the rest. So that temperature is from a second Monte Carlo, on a larger sample that is shaped for the stiffness left there. It is only an estimate, and may be the temperature at which the order spreads across one of that sample's layers."]}, "run_times": {"this_property": ["r²SCAN+U+rVV10 single point, 14 runs (spin-polarised): from 18 s (60 atoms, 16 k-points) to 37 s (120 atoms, 8 k-points) on 16 vCPUs (AMD EPYC), summing to 6.1 min.", "UppASD, classical Heisenberg Monte Carlo temperature scan with the model's ground state and spin waves (4 spins and 20 couplings per cell, supercells of some thousands of spins): 17 s on 16 vCPUs (Intel Xeon).", "UppASD, classical Heisenberg Monte Carlo temperature scan on a larger sample (a supercell of some tens of thousands of spins): 2.9 min on 16 vCPUs (AMD EPYC).", "Together these used 2.5 vCPU-hours."]}}